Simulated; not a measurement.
{"formula": "BaZrSe3", "space_group": "Pm-3m", "property": "spin–orbit splittings at the band edges", "method": {"name": "r²SCAN with spin–orbit coupling", "program": "dft", "known_error": "In our tests on 11 semiconductors with no atom heavier than tellurium, r²SCAN's split-off energies were typically 5% under the measured ones (in Carrier and Wei, arXiv:cond-mat/0403409), while its gaps are usually too narrow, and its spin splittings have had only one test against measurement (Sakano et al., arXiv:1205.3005)."}, "notes": ["The bands, and so the gap, were made self-consistent with spin–orbit coupling, with no atom moved.", "The crystal has an inversion, which with time reversal keeps every level twofold, so no band's spins are split."], "caution": "The crystal's structure or ground state is in some doubt; see the notes after the results.", "values": {"r²SCAN_gap_without_the_coupling_eV": 0.4, "r²SCAN_gap_with_the_coupling_eV": 0.3, "valence_top_at": "R", "conduction_bottom_at": "Γ", "valence_split_off_energy_eV": 0.21, "valence_spin_splitting_meV": 0, "valence_spin_splitting_coefficient_α_eV_Å": 0, "conduction_split_off_energy_eV": 0.064, "conduction_spin_splitting_meV": 0, "conduction_spin_splitting_coefficient_α_eV_Å": 0}, "structure": {"cell": {"a": 5.238}, "sites": [["Ba", "1a", 0, 0, 0], ["Zr", "1b", 0.5, 0.5, 0.5], ["Se", "3c", 0, 0.5, 0.5]], "relaxed_in": "r²SCAN+rVV10", "starting_structure": "a calculated one from the Alexandria database"}, "ground_state": {"method": "r²SCAN+rVV10", "program": "dft", "energy_above_hull_meV_per_atom": 93, "magnetic_order": "none"}, "notes_on_the_results": {"notes": ["Without the coupling, the valence edge at R is a threefold level. With it, the edge there is fourfold, counting spins, and a twofold level lies 214 meV lower, which is the split-off energy.", "Without the coupling, the conduction edge at Γ is a threefold level. With it, the edge there is fourfold, counting spins, and a twofold level lies 64 meV higher, which is the split-off energy.", "The remaining notes are on the crystal's structure and ground state.", "The crystal lies 93 meV per atom above another structure of this formula, one from the Materials Project in space group Pnma.", "In r²SCAN+rVV10, a gap as narrow as this crystal's is often half the real one, or less."]}, "run_times": {"this_property": ["r²SCAN single point, 2 runs (5 atoms): 5 s (54 k-points) and 9 s (256 k-points) on 4 vCPUs (Intel Xeon).", "r²SCAN single point with band energies, 2 runs (5 atoms, 256 k-points): 9 s (bands at 4 k-points) and 14 s (bands at 44 k-points) on 4 vCPUs (Intel Xeon).", "r²SCAN+SOC single point with band energies (5 atoms, 5×5×5 k-mesh, with a search for the band edges over many further k-points): 5 s on 16 vCPUs (Intel Xeon).", "Together these used 3.8 vCPU-minutes."]}}